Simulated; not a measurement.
{"formula": "Zr3SnO8", "space_group": "P-43m", "property": "electric field gradients and quadrupole couplings", "method": {"name": "r²SCAN", "program": "dft", "known_error": "In our tests on 74 crystals, 83 quadrupole couplings of various elements lay typically 10% from the measured ones, and within 25% four times in five, though small ones can be far off."}, "notes": ["The gradients are for atoms at rest. Vzz is the tensor's principal value of largest size. A coupling is the size of eQVzz/h, for the isotope's tabulated quadrupole moment Q (Stone, IAEA, INDC(NDS)-0833, 2021). A site's number counts its element's sites in the structure's order.", "Spin–orbit coupling is left out, which can move the gradients at and beside Sn. In our tests it moved some heavy elements' by next to nothing, and Bi's in Bi₂Se₃ by over half.", "The remaining notes are on the crystal's structure and ground state.", "The gap in r²SCAN is typically 20 to 30% too narrow, by our tests."], "structure": {"cell": {"a": 5.128}, "sites": [["Zr", "3c", 0, 0.5, 0.5], ["Sn", "1a", 0, 0, 0], ["O", "4e", 0.2219, 0.2219, 0.2219], ["O", "4e", 0.711, 0.711, 0.711]], "relaxed_in": "r²SCAN", "starting_structure": "a calculated one from the Alexandria database"}, "values": {"sites": {"Zr": {"Vzz_1e21_V_per_m2": -8.95, "asymmetry": 0.0, "isotope": "91Zr", "quadrupole_coupling_size_MHz": 38.1, "highest_NQR_line_MHz": 11.4}, "Sn": {"Vzz_1e21_V_per_m2": 0.0}, "O1": {"Vzz_1e21_V_per_m2": 4.65, "asymmetry": 0.0, "Vzz_axis": "along ⟨111⟩ (towards a neighbouring Sn)", "isotope": "17O", "quadrupole_coupling_size_MHz": 2.88, "highest_NQR_line_MHz": 0.864}, "O2": {"Vzz_1e21_V_per_m2": -0.99, "asymmetry": 0.0, "Vzz_axis": "along ⟨111⟩", "isotope": "17O", "quadrupole_coupling_size_MHz": 0.613, "highest_NQR_line_MHz": 0.184}}}, "ground_state": {"method": "r²SCAN", "program": "dft", "energy_above_hull_meV_per_atom": 48, "magnetic_order": "none"}, "notes_on_the_results": {"notes": ["By Löwdin's projections, O1's p orbital along the axis of Vzz holds 1.60 electrons, and the two across it 1.73 each on average; O2's p orbital along the axis of Vzz holds 1.70 electrons, and the two across it 1.65 each on average. These counts move charge from anions to cations, so they compare only between sites with like neighbours, and to about 0.03 electron. In our tests an imbalance of under 0.2 electron followed the gradient poorly."]}, "run_times": {"this_property": ["r²SCAN single point with electric field gradients (12 atoms, 250 k-points): 5 s on 4 vCPUs (AMD EPYC).", "r²SCAN single point (12 atoms, 250 k-points): 10 s on 4 vCPUs (AMD EPYC).", "Together these used 60 vCPU-seconds."]}}